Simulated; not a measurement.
{"material": "amorphous SiO₂/largely crystalline HfO₂ with an oxide layer of 75% Tl and 25% Lu", "family": "dipole layers between amorphous silica and largely crystalline hafnia", "design": {"dopant": "Tl", "codopant": "Lu", "share": 25}, "added_cations_1e14_per_cm2": {"Lu": 1.81, "Tl": 5.44}, "method": "Learned potentials made this structure. NEP89 quenched the two films, and PET-MAD relaxed them, and then, with every mass set to 25 u, melted the middle of the stack at 5000 K, held it at 3200 K for 4.5 ps, cooled it to 1400 K in 9 ps and then to 100 K, and relaxed it. r²SCAN at 500 eV (PAW, Γ point, dipole correction) then relaxed it for up to 12 steps, towards 0.12 eV/Å. Atoms tagged 0 stayed where the potentials put them, and those tagged 2 moved as one body. The undoped stacks' and crystalline oxides' values were calculated beforehand in the DFT code, with the same PAW files. A threshold shift is the vacuum step of a blank, which is the same stack with a layer of HfO₂, less this stack's.", "check_against_measurements": "This method missed its check: for six elements, differences between mean shifts were 0.32 V off, where 0.25 was allowed and predicting no change gives 0.44. That supports a large change's direction, and not its size. The other quantities are unchecked. No measured shift was compared for Lu. No measured shift was compared for Tl.", "limits": "There is no silicon channel, gate metal or fixed charge, and the layer was put at the interface by hand. The potentials have no explicit long-range electrostatics. PET-MAD's energies favour large dipoles more than r²SCAN's do, so it probably exaggerates differences between layers. The slab's free faces can set its gap. The melt's height is fixed by an assumed volume for each oxide, which the added thickness mostly repeats.", "note": "This is one small glass. Its step scatters from glass to glass by 0.6 to 1.2 V, depending on the layer, so only the mean of many is a prediction. A state's shares are as the DFT code divides it among the atoms, and another division would give other shares.", "zero_of_the_shifts": "The blank only adds HfO₂ to HfO₂, which should shift nothing, yet its vacuum step lies 0.26 ± 0.05 V from that of the stack with no layer, for an unknown cause. So the zero of these shifts is unsure by about that much, and those from the blank were mostly more negative than the measured ones.", "threshold_shift_of_all_cells_V": {"mean": -0.872, "standard_error": 0.071, "cells": 125, "mean_from_the_stack_with_no_layer": -0.607}, "r2SCAN": {"vacuum_step_hafnia_less_silica_eV": -1.645, "slab_gap_eV": 3.165, "highest_filled_state_shares": {"O": 0.6, "Si": 0.02, "Hf": 0.02, "Lu": 0.02, "Tl": 0.35}, "lowest_empty_state_shares": {"O": 0.32, "Si": 0.01, "Hf": 0.1, "Lu": 0.01, "Tl": 0.56}, "threshold_shift_V": -0.216, "largest_force_left_eV_per_angstrom": 0.224, "dopants": {"Lu": {"effective_coordination_number": 4.51, "oxygen_bond_angstrom": 2.142, "share_of_its_oxygens_on_Si": 0.67, "share_of_its_oxygens_on_Hf": 0.44}, "Tl": {"effective_coordination_number": 3.2, "oxygen_bond_angstrom": 2.553, "share_of_its_oxygens_on_Si": 0.63, "share_of_its_oxygens_on_Hf": 0.53}}, "Si_O_Si_bridges": 43, "oxygens_on_one_Si": 10, "O_O_bonds": 0}, "structure_from_the_learned_potentials": {"cell_angstrom": [10.5, 10.5, 29.0], "elements": "O O O O Si O Si O O O O O Si O O Si Si Si O Si Si O O O Si O Si O O Si O O O Si O O O O O Si Si O O Si O O O O O Si Si O O O O O O Si Si O Si O O O Si Si O O Si O O Si O Hf Hf O O O O O O O O O O O O Hf O O Hf Hf O O O Hf Hf O O Hf O Hf Hf O Hf Hf Hf Hf O O Hf O Hf O O O O O O O O O O Hf O O O O Hf Hf Hf Hf O O O O Hf O Hf O O Hf O O Lu Tl Tl Tl Tl O Tl Lu O O Tl O O O", "tags": "01001111001000010100011011110001001000001110110010001011111100011010110121211222221112211222122211121112112111222212111121112122211212222221211111111111111111", "positions_angstrom": [[7.958, 3.794, 7.601], [6.121, 8.478, 9.972], [5.118, 6.359, 5.301], [9.864, 5.05, 6.05], [2.892, 9.68, 9.554], [0.869, 2.842, 9.749], [3.274, 4.98, 10.471], [8.442, 0.289, 13.216], [9.252, 0.925, 7.752], [0.346, 1.408, 5.619], [6.213, 10.215, 14.79], [6.62, 9.999, 7.615], [1.799, 3.466, 8.563], [5.679, 4.941, 7.39], [5.818, 0.955, 5.442], [1.651, 7.342, 10.922], [1.825, 1.175, 6.297], [7.479, 0.642, 14.554], [1.164, 7.209, 6.508], [4.845, 2.131, 5.992], [5.746, 4.946, 5.757], [6.43, 3.529, 9.652], [6.301, 0.8, 11.891], [1.703, 10.051, 6.302], [10.255, 2.759, 12.696], [6.457, 6.887, 12.147], [1.639, 5.082, 12.88], [5.968, 4.318, 12.742], [5.318, 7.782, 7.63], [0.31, 5.913, 7.082], [3.46, 8.271, 5.956], [10.468, 2.333, 14.271], [8.858, 8.914, 8.781], [5.643, 9.071, 8.564], [2.639, 8.655, 10.834], [2.117, 8.838, 8.381], [7.311, 4.863, 5.292], [4.976, 3.59, 5.24], [1.847, 2.175, 7.585], [2.095, 8.552, 6.782], [9.437, 7.499, 9.354], [1.54, 6.691, 12.434], [8.194, 0.553, 10.261], [9.296, 1.217, 6.123], [0.259, 4.312, 12.556], [3.209, 3.887, 9.273], [4.357, 10.012, 8.882], [9.771, 6.56, 8.107], [8.214, 6.817, 10.168], [6.4, 3.652, 8.074], [5.002, 7.804, 6.03], [8.697, 2.614, 5.547], [0.18, 7.714, 10.369], [8.28, 0.032, 5.573], [0.127, 0.18, 9.77], [1.903, 4.9, 14.473], [4.693, 5.625, 10.842], [9.178, 0.005, 9.079], [7.712, 0.034, 11.751], [2.27, 6.173, 9.999], [6.719, 10.214, 5.978], [3.318, 1.574, 5.719], [5.481, 2.404, 7.503], [0.737, 1.622, 11.966], [1.044, 1.355, 10.404], [8.514, 4.124, 6.104], [2.496, 0.658, 10.121], [6.064, 8.851, 5.353], [5.308, 5.745, 12.378], [7.88, 8.926, 11.731], [1.253, 4.799, 7.814], [7.142, 7.713, 10.971], [6.31, 2.52, 21.936], [8.742, 9.593, 19.66], [7.774, 2.517, 23.328], [10.068, 9.577, 18.084], [4.878, 6.056, 18.096], [1.056, 6.02, 21.939], [1.057, 9.524, 21.936], [1.059, 2.523, 21.945], [9.032, 9.533, 21.738], [3.821, 7.774, 23.695], [9.551, 4.25, 15.99], [4.972, 4.269, 20.106], [10.098, 4.269, 20.108], [6.627, 4.265, 23.758], [3.784, 9.534, 21.739], [0.85, 0.778, 18.231], [2.424, 0.965, 19.542], [3.819, 4.272, 23.705], [5.197, 7.768, 22.229], [7.779, 6.017, 23.327], [4.335, 6.249, 13.527], [1.382, 7.772, 23.748], [9.035, 2.521, 21.746], [5.191, 0.77, 22.228], [6.217, 4.358, 18.186], [8.568, 0.704, 15.788], [7.296, 9.519, 18.157], [10.441, 0.773, 22.23], [2.077, 9.534, 17.967], [6.257, 7.792, 18.574], [0.76, 7.949, 18.441], [6.632, 7.768, 23.754], [3.612, 5.88, 19.646], [3.489, 9.54, 19.533], [7.779, 9.522, 23.324], [3.599, 2.638, 19.626], [7.643, 0.826, 19.931], [10.204, 0.807, 20.064], [2.529, 6.02, 23.324], [6.306, 9.519, 21.939], [2.528, 2.521, 23.333], [9.066, 4.272, 23.702], [1.781, 1.724, 16.731], [1.375, 0.77, 23.757], [4.886, 2.473, 18.109], [2.456, 7.559, 19.476], [10.233, 7.864, 20.115], [6.741, 4.191, 16.295], [9.066, 0.769, 23.703], [7.385, 2.371, 17.979], [2.556, 4.272, 19.162], [8.936, 5.954, 19.542], [6.624, 0.77, 23.754], [9.937, 2.272, 17.847], [3.817, 0.773, 23.701], [1.378, 4.274, 23.76], [10.444, 7.773, 22.226], [8.27, 2.778, 16.157], [6.191, 0.749, 18.535], [10.443, 4.269, 22.234], [10.21, 6.371, 17.957], [9.034, 6.023, 21.742], [9.071, 7.774, 23.695], [3.786, 6.018, 21.742], [2.528, 9.525, 23.323], [3.784, 2.525, 21.747], [5.191, 4.266, 22.233], [7.14, 2.254, 14.498], [6.308, 6.016, 21.943], [8.918, 2.584, 19.585], [4.839, 9.56, 18.081], [4.908, 0.713, 20.097], [0.934, 3.44, 15.772], [0.094, 10.317, 14.579], [4.886, 3.395, 14.742], [3.049, 7.026, 15.185], [4.796, 9.534, 12.96], [8.823, 2.747, 12.028], [8.568, 6.396, 15.681], [6.865, 2.882, 11.523], [2.727, 4.364, 11.887], [7.724, 7.763, 19.943], [3.585, 0.152, 15.889], [7.41, 6.193, 18.025], [7.676, 4.28, 19.587], [4.925, 7.831, 20.096]]}, "structure_after_r2SCAN": {"cell_angstrom": [10.5, 10.5, 29.0], "elements": "O O O O Si O Si O O O O O Si O O Si Si Si O Si Si O O O Si O Si O O Si O O O Si O O O O O Si Si O O Si O O O O O Si Si O O O O O O Si Si O Si O O O Si Si O O Si O O Si O Hf Hf O O O O O O O O O O O O Hf O O Hf Hf O O O Hf Hf O O Hf O Hf Hf O Hf Hf Hf Hf O O Hf O Hf O O O O O O O O O O Hf O O O O Hf Hf Hf Hf O O O O Hf O Hf O O Hf O O Lu Tl Tl Tl Tl O Tl Lu O O Tl O O O", "tags": "01001111001000010100011011110001001000001110110010001011111100011010110121211222221112211222122211121112112111222212111121112122211212222221211111111111111111", "positions_angstrom": [[7.958, 3.794, 7.601], [6.15, 8.497, 9.969], [5.118, 6.359, 5.301], [9.864, 5.05, 6.05], [2.884, 9.719, 9.537], [0.865, 2.862, 9.751], [3.265, 5.07, 10.401], [8.392, 0.378, 13.1], [9.252, 0.925, 7.752], [0.346, 1.408, 5.619], [6.207, 10.212, 14.659], [6.62, 9.999, 7.615], [1.799, 3.466, 8.563], [5.679, 4.941, 7.39], [5.818, 0.955, 5.442], [1.636, 7.41, 10.865], [1.825, 1.175, 6.297], [7.332, 0.776, 14.353], [1.164, 7.209, 6.508], [4.845, 2.131, 5.992], [5.746, 4.946, 5.757], [6.38, 3.534, 9.652], [6.208, 0.648, 11.789], [1.703, 10.051, 6.302], [10.166, 2.935, 12.592], [6.483, 6.921, 12.128], [1.652, 5.206, 12.807], [5.835, 4.376, 12.594], [5.318, 7.782, 7.63], [0.31, 5.913, 7.082], [3.46, 8.271, 5.956], [10.118, 2.643, 14.223], [8.858, 8.914, 8.781], [5.643, 9.071, 8.564], [2.635, 8.708, 10.818], [2.117, 8.838, 8.381], [7.311, 4.863, 5.292], [4.976, 3.59, 5.24], [1.847, 2.175, 7.585], [2.095, 8.552, 6.782], [9.435, 7.501, 9.341], [1.54, 6.802, 12.383], [8.129, 0.562, 10.198], [9.296, 1.217, 6.123], [0.276, 4.443, 12.454], [3.207, 3.923, 9.258], [4.357, 10.012, 8.882], [9.771, 6.56, 8.107], [8.222, 6.789, 10.142], [6.4, 3.652, 8.074], [5.002, 7.804, 6.03], [8.697, 2.614, 5.547], [0.161, 7.78, 10.35], [8.28, 0.032, 5.573], [0.08, 0.213, 9.832], [1.909, 5.086, 14.396], [4.65, 5.805, 10.745], [9.164, 0.009, 9.074], [7.667, -0.008, 11.663], [2.218, 6.228, 9.933], [6.719, 10.214, 5.978], [3.318, 1.574, 5.719], [5.481, 2.404, 7.503], [0.676, 1.73, 12.003], [1.01, 1.392, 10.437], [8.514, 4.124, 6.104], [2.46, 0.689, 10.125], [6.064, 8.851, 5.353], [5.273, 5.835, 12.277], [7.973, 8.908, 11.679], [1.253, 4.799, 7.814], [7.183, 7.714, 10.94], [6.576, 3.005, 21.425], [9.009, 10.05, 19.156], [8.04, 3.003, 22.818], [10.34, 10.026, 17.58], [5.103, 6.531, 17.578], [1.322, 6.506, 21.428], [1.323, 10.01, 21.425], [1.325, 3.008, 21.435], [9.298, 10.018, 21.227], [4.087, 8.259, 23.184], [9.423, 4.722, 15.661], [5.246, 4.741, 19.58], [10.367, 4.766, 19.603], [6.893, 4.751, 23.247], [4.05, 10.02, 21.228], [1.144, 1.191, 17.828], [2.723, 1.426, 19.089], [4.085, 4.757, 23.194], [5.463, 8.254, 21.718], [8.045, 6.502, 22.816], [4.326, 6.354, 13.448], [1.648, 8.258, 23.237], [9.301, 3.006, 21.236], [5.457, 1.256, 21.717], [6.473, 4.834, 17.676], [8.306, 1.093, 15.639], [7.567, 9.952, 17.701], [10.707, 1.258, 21.72], [2.366, 9.977, 17.518], [6.513, 8.253, 18.052], [1.043, 8.382, 17.939], [6.898, 8.253, 23.243], [3.861, 6.336, 19.133], [3.8, 10.003, 19.04], [8.045, 10.007, 22.814], [3.904, 3.09, 19.113], [7.93, 1.323, 19.366], [10.459, 1.248, 19.592], [2.795, 6.506, 22.814], [6.572, 10.005, 21.428], [2.794, 3.007, 22.822], [9.333, 4.757, 23.191], [1.995, 2.062, 16.256], [1.641, 1.255, 23.246], [5.158, 2.919, 17.584], [2.711, 8.003, 19.007], [10.495, 8.339, 19.601], [6.68, 4.577, 15.706], [9.332, 1.255, 23.192], [7.679, 2.949, 17.463], [2.837, 4.713, 18.624], [9.191, 6.425, 19.02], [6.89, 1.256, 23.243], [10.336, 2.783, 17.47], [4.083, 1.258, 23.19], [1.644, 4.759, 23.249], [10.71, 8.258, 21.715], [8.181, 3.214, 15.462], [6.507, 1.223, 17.965], [10.709, 4.755, 21.723], [10.488, 6.816, 17.451], [9.3, 6.508, 21.231], [9.337, 8.259, 23.184], [4.052, 6.503, 21.231], [2.794, 10.01, 22.812], [4.05, 3.01, 21.236], [5.457, 4.752, 21.722], [6.896, 2.34, 14.024], [6.574, 6.501, 21.432], [9.172, 3.095, 19.086], [5.109, 10.044, 17.569], [5.226, 1.196, 19.569], [0.819, 3.801, 15.76], [-0.027, 10.586, 14.526], [4.642, 3.644, 14.593], [3.109, 7.147, 15.132], [4.782, 9.342, 12.846], [8.777, 2.936, 11.857], [8.663, 6.854, 15.097], [6.753, 2.819, 11.54], [2.75, 4.474, 11.84], [7.98, 8.197, 19.426], [3.634, 0.429, 15.36], [7.652, 6.633, 17.477], [7.93, 4.777, 19.113], [5.193, 8.304, 19.584]]}, "run_times": ["melt and quench of 2 cells with the learned potential PET-MAD, 64 runs (158 atoms): 1,978 to 5,809 s each on 4 vCPUs (AMD EPYC, Intel Xeon).", "r²SCAN relaxation, 126 runs (158 atoms): 113 to 1,008 s each on 16 vCPUs (AMD EPYC, Intel Xeon).", "HSE06 single point, 3 runs (158 atoms): 393 to 486 s each on 16 vCPUs (AMD EPYC)."]}